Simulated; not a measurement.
{"formula": "BaB6", "space_group": "Pm-3m", "property": "relaxed structure and ground state", "method": {"name": "vdW-DF-cx", "program": "VASP 6.6.1", "in_general": "The crystal is relaxed with density functional theory in VASP, a plane-wave PAW code, using vdW-DF-cx, a nonlocal van der Waals functional, with spin. DFT starts from a learned potential's guess (PET-MAD or PET-OMat) where that lies near the starting structure, and from the starting structure too where the guess goes far. A few collinear magnetic orders are tried wherever a moment survives, and the relaxation keeps the starting symmetry unless such an order lowers it. All this is at 0 K, for perfectly ordered crystals, without zero-point energy, spin–orbit coupling or a Hubbard U. VASP gives the energies, forces and stresses, and our own optimiser moves the atoms and the cell, with the stress corrected for the finite cutoff."}, "values": {"volume_Å3_per_atom": 11.02, "density_g_per_cm3": 4.35, "formation_energy_eV_per_atom": -0.469, "band_gap_eV": 0.0, "magnetic_order": "none"}, "structure": {"cell": {"a": 4.257}, "sites": [["Ba", "1a", 0, 0, 0], ["B", "6f", 0.2039, 0.5, 0.5]], "relaxed_in": "vdW-DF-cx", "starting_structure": "a measured one from the Crystallography Open Database", "before_relaxation": {"space_group": "Pm-3m", "cell": {"a": 4.268}, "sites": [["Ba", "1a", 0, 0, 0], ["B", "6f", 0.207, 0.5, 0.5]]}}, "measured": ["Measured at an unlisted temperature: a = 4.268 Å (Comptes Rendus Hebdomadaires des Seances de l'Academie des Sciences 234, 2621, 1952; COD 1009052). The relaxed volume is 0.8% smaller. In the measured cell, the relaxed fractional coordinates put every atom within 0.02 Å of its measured place."], "notes_on_the_results": {"notes": ["Relaxed BaB₆: space group Pm-3m, 7 atoms in the primitive cell, 11.02 Å³ per atom, 4.35 g/cm³", "Neighbours: Ba has 24 B at 3.13 Å. B has 5 B (1 at 1.74 and 4 at 1.78 Å) and 4 Ba at 3.13 Å.", "Formation energy: −0.469 eV per atom, from bcc Ba (space group Im-3m) and α-rhombohedral B (space group R-3m).", "Magnetism: no moments survive from a start with parallel spins.", "Band gap (vdW-DF-cx): none, as the valence and conduction bands overlap, by at least 0.07 eV. The density of states at the Fermi level, averaged over about 0.1 eV, is 0.04 per eV per atom."]}, "run_times": {"this_calculation": ["VASP, vdW-DF-cx single point, 2 runs (7 atoms): 15 s (54 k-points, spin-polarised, light settings) and 17 s (256 k-points) on 16 vCPUs (AMD EPYC).", "The learned potential PET-OMat, finite-difference Hessian to precondition DFT's relaxation, 2 runs (7 atoms): 8 to 10 s each on 4 vCPUs (AMD EPYC).", "VASP, vdW-DF-cx relaxation, 2 runs (7 atoms): 40 s (256 k-points, 3 steps) and 44 s (128 k-points, 4 steps) on 16 vCPUs (AMD EPYC).", "VASP, vdW-DF-cx single point with band energies (7 atoms, 250 k-points, bands at 309 k-points): 44 s on 16 vCPUs (AMD EPYC).", "Together these used 44 vCPU-minutes."]}}